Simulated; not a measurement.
{"formula": "CdZnCo2F8", "space_group": "Cmmm", "property": "refractive index and optical absorption", "method": {"name": "r²SCAN+U by independent particles, moved to HSE06's gap, without excitons, local fields, phonons or spin–orbit coupling", "program": "dft", "known_error": "We have no test on magnets, and in our tests on 54 other crystals with direct gaps over 1.2 eV, it missed the refractive index measured below the gap by 3% on average."}, "notes": ["In a magnet one shift for all transitions is crude, and those within an ion's own shell, which colour many such crystals, are missing.", "The onsets share the error of HSE06's gap. In our tests on 44 magnetic insulators of 3d metals, HSE06 missed the measured gap, mostly an edge of absorption, by 0.7 eV on average, and was usually too wide.", "The remaining notes are on the crystal's structure and ground state.", "In our tests on five chlorides and bromides, the gap in r²SCAN with a U was up to 1.5 eV too narrow. We have tested no fluoride, whose gap may be several eV too narrow.", "r²SCAN+U can choose the wrong magnetic order, or give one to a crystal that really has none."], "values": {"refractive_index_at_long_wavelengths": 1.54, "electronic_permittivity": 2.38, "refractive_index_at_589_nm": 1.55, "refractive_index_at_589_nm_by_polarisation": {"along a": 1.55, "along b": 1.54, "along c": 1.57}, "birefringence_at_long_wavelengths": 0.026, "birefringence_at_589_nm": 0.027, "abbe_number": 63, "onset_of_direct_absorption_at_1_per_μm_eV": 5.85, "onset_above_band_gap_eV": 1.69, "onset_of_direct_absorption_at_10_per_μm_eV": 6.88, "direct_absorption_at_589_nm_per_μm": 0, "efficiency_of_an_ideal_solar_cell_0.5_μm_thick_by_direct_absorption_percent": 0.0}, "structure": {"cell": {"a": 6.763, "b": 6.813, "c": 6.508}, "sites": [["Cd", "2a", 0, 0, 0], ["Zn", "2d", 0, 0, 0.5], ["Co", "4l", 0, 0.5, 0.258], ["F", "4i", 0, 0.3202, 0], ["F", "4j", 0, 0.3029, 0.5], ["F", "8o", 0.2022, 0, 0.2697]], "relaxed_in": "r²SCAN+U (U = 2.3 eV on Co)", "starting_structure": "a calculated one from the Alexandria database"}, "ground_state": {"method": "r²SCAN+U", "program": "dft", "energy_above_hull_meV_per_atom": 23, "magnetic_order": "antiferromagnetic"}, "notes_on_the_results": {"notes": ["Every transition is moved up by 0.94 eV, which makes the least direct gap 4.18 eV, as in HSE06. The band gap in HSE06 is 4.16 eV, and without phonons nothing is absorbed between the two.", "The transition across r²SCAN+U's least direct gap is forbidden or nearly so: its Kane energy 2|p|²/m is under 0.01 eV. The first transition at that point whose mean Kane energy is 1 eV or more lies 2.66 eV higher.", "Direct absorption that is under 1 per μm, but can still matter in a thick piece, begins at the least direct gap of 4.18 eV.", "Some polarisation reaches 1 per μm at 5.66 eV, and at 6.10 eV all of them do, a spread of 0.43 eV. By axis, it is first reached at 5.68 eV along a, 6.00 eV along b and 5.66 eV along c. In between, the strongest absorption falls back to 1.2 per μm, at 5.74 eV.", "Up to 11 eV, the mean ε₂, smoothed by 0.1 eV, has peaks of 1.5 at 7.9 eV and 1.6 at 9.8 eV."]}, "run_times": {"this_property": ["HSE06 single point (24 atoms, 16 k-points, spin-polarised): 16 s on 16 vCPUs (AMD EPYC).", "r²SCAN+U single point with independent-particle optics (24 atoms, 128 k-points, 209 bands, k·p interpolation between the k-points, spin-polarised): 2.5 min on 16 vCPUs (Intel Xeon).", "r²SCAN+U single point with independent-particle optics (24 atoms, 128 k-points, 1 k-point for the optics, 57 empty bands, spin-polarised): 62 s on 16 vCPUs (Intel Xeon).", "Together these used 61 vCPU-minutes."]}}